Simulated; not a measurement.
{"formula": "PtP2", "space_group": "Pa-3", "property": "point defect", "of": {"defect": "P vacancy"}, "method": {"name": "r²SCAN supercell at one k-point, searched from several starting structures in PBEsol, corrected for its size, and set against HSE06's band edges", "program": "VASP 6.6.1, with our DFT code for the band edges and the permittivity, and pydefect 0.10.1 for the correction", "known_error": "This sort of defect wasn't checked systematically, but donors' levels deeper than 0.1 eV were 0.4 eV from measured ones on average, and anion vacancies' 0.6 eV; formation energies were 0.5 eV off for Schottky and Frenkel pairs, nearly all in halides, and a like calculation of neutral oxygen vacancies was 0.8 eV off."}, "notes": ["The remaining notes are on the crystal's structure and ground state.", "The gap in r²SCAN is typically 20 to 30% too narrow, by our tests."], "caution": "Some of these results are doubtful; see the notes after them.", "values": {"host_band_gap_eV": 1.68, "stable_charges": [1, 0, -1, -2, -3], "transition_levels": [{"charges": "+1/0", "above_valence_band_eV": 0.55, "below_conduction_band_eV": 1.13}, {"charges": "0/-1", "above_valence_band_eV": 0.89, "below_conduction_band_eV": 0.79}, {"charges": "-1/-2", "above_valence_band_eV": 1.19, "below_conduction_band_eV": 0.5}, {"charges": "-2/-3", "above_valence_band_eV": 1.44, "below_conduction_band_eV": 0.24}], "formation_energy_with_fermi_level_at_valence_band_top_eV": {"+2": 2.83, "+1": 2.34, "0": 2.9, "-1": 3.78, "-2": 4.97, "-3": 6.41}, "formation_energy_with_fermi_level_in_mid_gap_eV": 2.9, "growth_for_these_energies": {"favours_the_defect": "most", "chemical_potentials_from_elements_at_0_K_eV": {"P": -1.1}, "in_equilibrium_with": ["solid Pt₅P₂ from the Materials Project"]}, "opposite_growth": {"chemical_potentials_from_elements_at_0_K_eV": {"P": 0.0}, "in_equilibrium_with": ["elemental P"], "adds_to_formation_energy_eV": 1.1}, "unpaired_electrons": {"+1": 0, "0": 1, "-1": null, "-2": null, "-3": 2}, "capture_of_a_carrier": {"charge_before": -1, "captures": "hole", "zero_phonon_line_eV": 0.89, "relaxation_energy_eV": 0.04, "mean_phonon_energy_meV": null, "huang_rhys_factor": null, "classical_barrier_to_nonradiative_capture_eV": null, "emission_peak_if_radiative_eV": 0.85, "emission_width_at_300_K_eV": 0.11}}, "structure": {"cell": {"a": 5.725}, "sites": [["Pt", "4a", 0, 0, 0], ["P", "8c", 0.39, 0.39, 0.39]], "relaxed_in": "r²SCAN", "starting_structure": "a measured one from the Crystallography Open Database"}, "ground_state": {"method": "r²SCAN", "program": "our DFT code", "energy_above_hull_meV_per_atom": 0, "magnetic_order": "none"}, "notes_on_the_results": {"notes": ["Charges from +3 to −3 were calculated, in a supercell of 48 atoms whose images lie 9.9 Å apart. There, at one mean-value k-point, away from Γ, VASP relaxed 22 defect structures with PBEsol, and then, with r²SCAN, the best at each charge that the defect held. A relaxation stops, often at its first step in the second functional, once it is predicted to gain under 4 meV more in the first or 8 meV in the second, and that gain is counted. One that runs out of steps may have up to 50 meV left. The size correction (after Kumagai and Oba) uses a static permittivity of 19.9.", "Aligned by the mean electrostatic potential, HSE06's valence-band top lies 0.25 eV below r²SCAN's, and its conduction-band bottom 0.11 eV above r²SCAN's, whose gap is 1.32 eV with the supercell's settings. These values leave out spin–orbit coupling, which hardly changes the ground state's gap. Unless it is said below, a deep level stays put while those edges move, so its depth changes by that edge's shift.", "At a charge of +1, its nearest P (at first 2.18 Å away) moves about 0.35 Å inwards, and its 3 nearest Pt (at first 2.40 Å away) move about 0.05 Å outwards. At a charge of 0, with one unpaired electron and 41% of the atoms' spin on one Pt and one P, its nearest P (at first 2.18 Å away) moves about 0.3 Å inwards, and its 3 nearest Pt (at first 2.40 Å away) move about 0.05 Å outwards. At a charge of −1, its nearest P (at first 2.18 Å away) moves about 0.3 Å inwards, and its 3 nearest Pt (at first 2.40 Å away) move about 0.05 Å outwards. At a charge of −2, with one unpaired electron and 68% of the atoms' spin on three Pt and two P, its nearest P (at first 2.18 Å away) moves about 0.3 Å inwards, and its 3 nearest Pt (at first 2.40 Å away) move about 0.05 Å outwards. At a charge of −3, with two unpaired electrons and 60% of the atoms' spin on three Pt and two P, its nearest P (at first 2.18 Å away) moves about 0.3 Å inwards, and its 3 nearest Pt (at first 2.40 Å away) move about 0.05 Å outwards.", "At a charge of −1 the defect can capture a hole from the valence-band top, which frees 0.89 eV. The atoms then move, by 0.7 amu^½ Å in mass-weighted distance, and give 0.04 eV to phonons, so the emission peaks at 0.85 eV. They relax too little within the cell for the phonons' energy to be told from noise, but by a classical estimate the band is 0.11 eV wide at half its height at 300 K. As it came, that energy is 33 meV, for a Huang–Rhys factor of 1.3, which is only for information. The two states' parabolas cross 4.2 eV up, which is the classical barrier to capture without light. Any error in HSE06's gap passes into these energies. With so little relaxation the barrier can't be told from noise either. In our tests in GaN, this method's emission peaks were 0.15 to 0.9 eV too low.", "The spin isn't settled, since with two unpaired electrons the charge of −1 lies only about 0.08 eV higher than with none; and with three unpaired electrons the charge of −2 lies only about 0.09 eV higher than with one. That near the conduction-band bottom, and at so high a charge, (−2/−3) may not lie in the gap at all, given the error of the correction for the cell's size.", "These numbers aren't settled, and are only for information. With the Fermi level at the valence-band top, the formation energy came out at 3.48 eV at a charge of +3.", "At a charge of +2, where it isn't stable, the last carriers may be the band's own, which only so small a cell holds near the defect. The size correction reaches 1.6 eV, so the energy at a charge of −3 is less sure. Each charge's spin was chosen at a k-point that splits degenerate levels, and in PBEsol unless another came close there, so a higher one may be the true one.", "The remaining notes are on the crystal's structure and ground state.", "Learned potentials relaxed some other structures of this formula and put them higher, and DFT didn't calculate them, so one may still be lower."]}, "run_times": {"this_property": ["Our DFT code, r²SCAN single point (12 atoms, 54 k-points): 6 s on 4 vCPUs (AMD EPYC).", "Our DFT code, HSE06 single point with band energies (12 atoms, 5×5×5 k-mesh, bands at 4 k-points): 63 s on 16 vCPUs (AMD EPYC).", "Our DFT code, r²SCAN single point with band energies (12 atoms, 5×5×5 k-mesh, bands at 4 k-points): 5 s on 4 vCPUs (AMD EPYC).", "Our DFT code, r²SCAN DFPT Γ-point phonons, permittivity and Born charges with their ground state (12 atoms, 5×5×5 k-mesh, 8×8×8 k-mesh for the density and further k-points of its own for the field's response): 48 s on 16 vCPUs (AMD EPYC).", "pydefect, finite-size charge corrections, 29 runs: 1 to 3 s each on 4 vCPUs, summing to 62 s.", "Its runs, timed or not, include those on the perfect crystal, and any on an element, but not those behind its hull of competing phases."]}}